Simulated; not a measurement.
{"formula": "Ag2CdGeSe4", "space_group": "I-42m", "property": "shifts of the vibrations at Γ with pressure", "method": {"name": "harmonic modes at Γ, from force constants by displacements in r²SCAN+rVV10, in cells with 1% less and more volume, with the shape and atoms relaxed", "program": "The DFT code, with our own scripts for the modes and their slopes", "known_error": "In our tests on 14 insulators without moments, half of 62 measured slopes, all under 10 cm⁻¹ per GPa, were met within 0.4, and nine in ten within 1.1."}, "notes": ["A Grüneisen parameter is −d ln ν/d ln V, and a slope is that times the frequency over the bulk modulus, both at zero pressure and 0 K.", "Under 50 cm⁻¹ neither a Grüneisen parameter nor a slope counts as a value, since a small error in the forces can change them much.", "In our tests, two codes' Grüneisen parameters differed by up to 0.15 for lines above 170 cm⁻¹, and mostly by up to 0.4 for those from 90 to 150, and none under 90 was compared. For a line near 90 cm⁻¹ that pressure softens fast, they were −5.9 and −4.4.", "Polar modes are taken at their transverse frequencies.", "Wavevectors q are in the reciprocal axes of the conventional cell.", "The remaining notes are on the crystal's structure and ground state.", "r²SCAN+rVV10 puts Cu's and Ag's filled d levels too high, so such a compound's gap is typically 0.6 to 1.1 eV too narrow, and can close."], "caution": "Some of these results are doubtful; see the notes after them.", "values": {"highest_mode_slope_cm-1_per_GPa": 5.9, "highest_mode_gruneisen_parameter": 1.23, "least_gruneisen_parameter_of_modes_from_50_cm-1": -0.6, "modes": [{"frequency_cm-1": 20, "symmetry": "E", "allowed_in": "Raman and infrared", "gruneisen_parameter": null, "slope_cm-1_per_GPa": null, "kinetic_energy_and_motion": "Ag 38%, Cd 30%, Se 29%"}, {"frequency_cm-1": 32, "symmetry": "B1", "allowed_in": "Raman", "gruneisen_parameter": null, "slope_cm-1_per_GPa": null, "kinetic_energy_and_motion": "Ag 76%, Se 24%"}, {"frequency_cm-1": 56, "symmetry": "E", "allowed_in": "Raman and infrared", "gruneisen_parameter": -0.2, "slope_cm-1_per_GPa": -0.2, "kinetic_energy_and_motion": "Ag 70%, Se 19%"}, {"frequency_cm-1": 63, "symmetry": "B2", "allowed_in": "Raman and infrared", "gruneisen_parameter": -0.6, "slope_cm-1_per_GPa": -0.7, "kinetic_energy_and_motion": "Cd 58%, Se 23%, Ge 16%"}, {"frequency_cm-1": 124, "symmetry": "E", "allowed_in": "Raman and infrared", "gruneisen_parameter": 1.9, "slope_cm-1_per_GPa": 4.2, "kinetic_energy_and_motion": "Ag 31%, Cd 31%, Se 27%"}, {"frequency_cm-1": 125, "symmetry": "B2", "allowed_in": "Raman and infrared", "gruneisen_parameter": 2.4, "slope_cm-1_per_GPa": 5.2, "kinetic_energy_and_motion": "Ag 66%, Se 23%"}, {"frequency_cm-1": 151, "symmetry": "A2", "allowed_in": "neither Raman nor infrared", "gruneisen_parameter": 1.8, "slope_cm-1_per_GPa": 4.8, "kinetic_energy_and_motion": "Se 100%"}, {"frequency_cm-1": 158, "symmetry": "E", "allowed_in": "Raman and infrared", "gruneisen_parameter": 1.8, "slope_cm-1_per_GPa": 5.0, "kinetic_energy_and_motion": "Se 68%, Ag 24%"}, {"frequency_cm-1": 169, "symmetry": "A1", "allowed_in": "Raman", "gruneisen_parameter": 1.4, "slope_cm-1_per_GPa": 4.1, "kinetic_energy_and_motion": "Se 100%"}, {"frequency_cm-1": 170, "symmetry": "E", "allowed_in": "Raman and infrared", "gruneisen_parameter": 2.1, "slope_cm-1_per_GPa": 6.3, "kinetic_energy_and_motion": "Se 71%, Cd 22%"}, {"frequency_cm-1": 183, "symmetry": "B2", "allowed_in": "Raman and infrared", "gruneisen_parameter": 1.5, "slope_cm-1_per_GPa": 4.9, "kinetic_energy_and_motion": "Se 74%, Cd 24%"}, {"frequency_cm-1": 189, "symmetry": "B1", "allowed_in": "Raman", "gruneisen_parameter": 1.93, "slope_cm-1_per_GPa": 6.5, "kinetic_energy_and_motion": "Se 76%, Ag 24%"}, {"frequency_cm-1": 200, "symmetry": "A1", "allowed_in": "Raman", "gruneisen_parameter": 1.32, "slope_cm-1_per_GPa": 4.7, "kinetic_energy_and_motion": "Se 100%"}, {"frequency_cm-1": 253, "symmetry": "E", "allowed_in": "Raman and infrared", "gruneisen_parameter": 1.29, "slope_cm-1_per_GPa": 5.8, "kinetic_energy_and_motion": "Ge 59%, Se 41%; stretches Ge–Se"}, {"frequency_cm-1": 272, "symmetry": "B2", "allowed_in": "Raman and infrared", "gruneisen_parameter": 1.23, "slope_cm-1_per_GPa": 5.9, "kinetic_energy_and_motion": "Ge 63%, Se 36%; stretches Ge–Se"}], "bulk_modulus_GPa": 56, "percent_change_of_axes_for_1_percent_of_volume": {"a": 0.35, "c": 0.31}}, "structure": {"cell": {"a": 5.856, "c": 12.126}, "sites": [["Ag", "4d", 0, 0.5, 0.25], ["Cd", "2a", 0, 0, 0], ["Ge", "2b", 0, 0, 0.5], ["Se", "8i", 0.2286, 0.2286, 0.3812]], "relaxed_in": "r²SCAN+rVV10", "starting_structure": "a calculated one, made by putting other elements into a structure from the Materials Project or the Crystallography Open Database and relaxing it with the learned potential PET-OMat"}, "ground_state": {"method": "r²SCAN+rVV10", "program": "dft", "energy_above_hull_meV_per_atom": 21, "magnetic_order": "none"}, "notes_on_the_results": {"notes": ["Its harmonic spectrum, by frozen waves, has a mode of 12i cm⁻¹ at the zone-boundary point q = (0, 0, 1), so the crystal may distort at 0 K, and all of this is for the undistorted structure."]}, "run_times": {"this_property": ["r²SCAN+rVV10 relaxation in a fixed cell, 5 runs (8 atoms, 200 k-points): from 10 s (3 steps) to 13 s (2 steps) on 16 vCPUs (AMD EPYC), summing to 54 s.", "r²SCAN+rVV10 finite-difference Γ-point phonons with their ground state, 4 runs (8 atoms): from 98 s (200 k-points) to 4.3 min (800 k-points) on 16 vCPUs (AMD EPYC), summing to 14 min.", "Together these used 4.0 vCPU-hours."]}}